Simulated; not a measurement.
{"formula": "Cs3SrCd2F9", "space_group": "P-3m1", "property": "spin–orbit splittings at the band edges", "method": {"name": "r²SCAN with spin–orbit coupling", "program": "dft", "known_error": "In our tests on 11 semiconductors with no atom heavier than tellurium, r²SCAN's split-off energies were typically 5% under the measured ones (in Carrier and Wei, arXiv:cond-mat/0403409), while its gaps are usually too narrow, and its spin splittings have had only one test against measurement (Sakano et al., arXiv:1205.3005)."}, "notes": ["The bands, and so the gap, were made self-consistent with spin–orbit coupling, with no atom moved.", "The crystal has an inversion, which with time reversal keeps every level twofold, so no band's spins are split.", "The remaining notes are on the crystal's structure and ground state.", "The gap of a halide in r²SCAN is typically 25 to 35% too narrow, by our tests."], "structure": {"cell": {"a": 6.453, "c": 7.926}, "sites": [["Cs", "1a", 0, 0, 0], ["Cs", "2d", "1/3", "2/3", 0.3266], ["Sr", "1b", 0, 0, 0.5], ["Cd", "2d", "1/3", "2/3", 0.8406], ["F", "3e", 0.5, 0, 0], ["F", "6i", 0.1724, 0.8276, 0.6762]], "relaxed_in": "r²SCAN", "starting_structure": "a calculated one from the Alexandria database"}, "values": {"r²SCAN_gap_without_the_coupling_eV": 5.15, "r²SCAN_gap_with_the_coupling_eV": 5.14, "valence_top_at": "Γ", "conduction_bottom_at": "Γ", "valence_spin_splitting_meV": 0, "valence_spin_splitting_coefficient_α_eV_Å": 0, "conduction_spin_splitting_meV": 0, "conduction_spin_splitting_coefficient_α_eV_Å": 0}, "ground_state": {"method": "r²SCAN", "program": "dft", "energy_above_hull_meV_per_atom": 11, "magnetic_order": "none"}, "notes_on_the_results": {"notes": ["Without the coupling, neither edge is a threefold level that lies clear of the other bands, so no split-off energy is given."]}, "run_times": {"this_property": ["r²SCAN+SOC single point with band energies (15 atoms, 36 k-points, with a search for the band edges over many further k-points): 16 s on 16 vCPUs (Intel Xeon)."]}}